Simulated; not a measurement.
{"formula": "MnNp2Cl8", "space_group": "C2/m", "property": "magnetic ground state among collinear orders", "method": {"name": "r²SCAN+U+rVV10 (U = 1.7 eV on Mn)", "program": "dft", "known_error": "On oxides and halides with a U in our tests, it told rightly whether a magnet has a net moment or is an antiferromagnet in 158 of 184, missed measured ordered moments by 0.3 μB on average, and gave an order to 10 of 11 that really have none."}, "notes": ["The moments are spins alone, and a site's is that within a sphere whose radius is about 0.4 of its atom's shortest bond.", "A label such as Cl2 counts that element's sites, in the structure's order.", "The values with spin–orbit coupling rest on a further run, with no atom moved and the spins started along c. All the others leave it out. A small change in an actinide's spin doesn't show that the coupling matters little.", "A partly filled 5f shell has several states in r²SCAN, and a calculation can end in one that is up to 0.1 eV per atom above the lowest, with another gap and another ranking of the magnetic orders.", "The moments on neptunium are the spins alone, without the orbital moment, which opposes the spin and is usually as large or larger. The real moments on neptunium, and their order, may be quite different, or they may vanish.", "r²SCAN puts the filled 5f levels of neptunium too high and the empty ones too low, so the real gap may be much wider than r²SCAN's, as it was by 1.5 to 2 eV in our tests of three dioxides.", "With spin–orbit coupling a gap in r²SCAN+U+rVV10 is usually too narrow, so it needn't be nearer the real one than the gap without."], "caution": "Some of these results are doubtful; see the notes after them.", "structure": {"cell": {"a": 19.769, "b": 3.931, "c": 7.253, "beta": 94.21}, "sites": [["Mn", "2a", 0, 0, 0], ["Np", "4i", 0.3442, 0, 0.6761], ["Cl", "4i", 0.104, 0, 0.5313], ["Cl", "4i", 0.1285, 0, 0.0301], ["Cl", "4i", 0.2611, 0, 0.312], ["Cl", "4i", 0.4899, 0, 0.7716]], "relaxed_in": "r²SCAN+U+rVV10 (U = 1.7 eV on Mn)", "starting_structure": "a calculated one from the Alexandria database"}, "values": {"magnetic_order": "antiferromagnetic", "kind_of_order_is_decided_in_this_method": false, "net_moment_μB_per_formula_unit": 0.0, "site_moments_μB": {"Mn": [4.5, -4.5], "Np": [3.67, -3.67], "Cl2": [0.03, -0.03], "Cl4": [0.05, -0.05]}, "with_spin_orbit": {"sizes_of_spin_moments_μB": {"Mn": 4.5, "Np": 3.54}}, "without_it_on_the_same_k_points": {"sizes_of_spin_moments_μB": {"Mn": 4.5, "Np": 3.67}}, "list_of_orders": [{"order": "parallel spins", "energy_meV_per_magnetic_atom": 0}, {"order": "spins opposed in none of the Mn–Mn pairs at 3.93 Å, half of the Mn–Np pairs at 4.23 Å, half at 6.29 Å and half at 7.36 Å", "energy_meV_per_magnetic_atom": 0.1}, {"order": "spins opposed in none of the Mn–Mn pairs at 3.93 Å, none of the Mn–Np pairs at 4.23 Å, all at 6.29 Å and all at 7.36 Å", "energy_meV_per_magnetic_atom": 0.1}, {"order": "spins opposed in all of the Mn–Mn pairs at 3.93 Å, half of the Mn–Np pairs at 4.23 Å, half at 6.29 Å and all at 7.36 Å", "energy_meV_per_magnetic_atom": 0.4}, {"order": "the ground state's order (spins opposed in none of the Mn–Mn pairs at 3.93 Å, all of the Mn–Np pairs at 4.23 Å, none at 6.29 Å and none at 7.36 Å)", "energy_meV_per_magnetic_atom": 5.2}, {"order": "Mn opposed to Np (spins opposed in none of the Mn–Mn pairs at 3.93 Å, all of the Mn–Np pairs at 4.23 Å, all at 6.29 Å and all at 7.36 Å)", "energy_meV_per_magnetic_atom": 92}]}, "ground_state": {"method": "r²SCAN+U+rVV10", "program": "dft", "energy_above_hull_meV_per_atom": 48}, "notes_on_the_results": {"notes": ["The lowest orders lie so close that the rougher and the final runs rank them differently, so the kind of order isn't decided.", "By their coarse meshes of k-points, the list's energies can be several meV off.", "Spins are parallel out to 3.93 Å, and opposed in all of the Mn–Np pairs at 4.22 Å and in none of the Np–Np pairs at 4.78 Å.", "This is the lowest state found from 19 collinear starts. The list's distances and energies, per Mn or Np atom, are from rougher runs with fewer k-points, on the structure relaxed from parallel spins. With the two compared states relaxed and with the full k-points, this state lies 1.1 meV per Mn or Np atom below parallel spins. The list leaves out further states, from +0.5 up."]}}